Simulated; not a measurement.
{"formula": "Sc2S3", "space_group": "Fddd", "property": "point defect", "of": {"defect": "interstitial H"}, "method": {"name": "r²SCAN supercell at one k-point, searched from several starting structures in PBEsol, corrected for its size, and set against HSE06's band edges", "program": "VASP 6.6.1, with our DFT code for the band edges and the permittivity, and pydefect 0.10.1 for the correction", "known_error": "Hydrogen's levels were 0.07 eV from measured ones on average in eight semiconductors; formation energies were 0.5 eV off for Schottky and Frenkel pairs, nearly all in halides, and a like calculation of neutral oxygen vacancies was 0.8 eV off."}, "notes": ["Charges from +1 to −1 were calculated, in a supercell of 60 atoms whose images lie 10.4 Å apart. There, at one mean-value k-point, away from Γ, VASP relaxed 13 defect structures with PBEsol, and then, with r²SCAN, the best at each charge that the defect held. A relaxation stops, often at its first step in the second functional, once it is predicted to gain under 4 meV more in the first or 8 meV in the second, and that gain is counted. One that runs out of steps may have up to 50 meV left. The size correction (after Kumagai and Oba) uses a static permittivity of 19 to 20 by axis.", "The remaining notes are on the crystal's structure and ground state.", "The gap in r²SCAN is typically 20 to 30% too narrow, by our tests."], "caution": "Some of these results are doubtful; see the notes after them.", "values": {"host_band_gap_eV": 1.99, "stable_charges": [1, -1], "further_charges_may_be_stable": true, "transition_levels": [{"charges": "+1/-1", "above_valence_band_eV": 1.93, "below_conduction_band_eV": 0.07}], "formation_energy_with_fermi_level_at_valence_band_top_eV": {"+1": -0.1, "-1": 3.75}, "formation_energy_with_fermi_level_in_mid_gap_eV": 0.89, "growth_for_these_energies": {"favours_the_defect": "most", "chemical_potentials_from_elements_at_0_K_eV": {"H": -0.71}, "in_equilibrium_with": ["H₂ gas at 1000 K and 1 bar"]}}, "structure": {"origin_choice": 2, "cell": {"a": 7.414, "b": 10.418, "c": 22.121}, "sites": [["Sc", "16g", 0.125, 0.125, 0.0414], ["Sc", "16g", 0.125, 0.125, 0.3775], ["S", "16e", 0.3654, 0.125, 0.125], ["S", "32h", 0.1166, 0.3702, 0.2056]], "relaxed_in": "r²SCAN", "starting_structure": "a calculated one from the Materials Project"}, "ground_state": {"method": "r²SCAN", "program": "our DFT code", "energy_above_hull_meV_per_atom": 0, "magnetic_order": "none"}, "notes_on_the_results": {"notes": ["Aligned by the mean electrostatic potential, HSE06's valence-band top lies 0.31 eV below r²SCAN's, and its conduction-band bottom 0.29 eV above r²SCAN's, whose gap is 1.39 eV with the supercell's settings. Unless it is said below, a deep level stays put while those edges move, so its depth changes by that edge's shift.", "The level (+1/−1) takes more than one electron at once, but there the charge 0 lies 0.05 eV higher by a hydrogen-like estimate, so near that a negative U isn't shown.", "At a charge of +1, it has 1 S at 1.38 Å. At a charge of −1, it has 2 Sc at 1.84 to 1.87 Å.", "H₂ is taken as no richer than at 1000 K and 1 bar, and all else is at 0 K. Steam and hydrogen's other gaseous compounds are counted only as solids at 0 K, so in a crystal that hydrogen reduces easily the true formation energy is higher. With the Fermi level less than 0.10 eV above the valence-band top its energy is below zero, so it would form until it had pushed the Fermi level back.", "The level (+1/−1) lies inside r²SCAN's own conduction band, and would leave the gap if it moved with that edge to HSE06's. The level (+1/−1) lies so near the conduction-band bottom that the charge −1 may not be stable. Only its likeliest places were calculated, so a lower one may have been missed. Only the nearest neighbours are listed, so longer bonds may be left out."]}, "run_times": {"this_property": ["Our DFT code, r²SCAN single point (20 atoms, 24 k-points): 10 s on 4 vCPUs (AMD EPYC).", "Our DFT code, HSE06 single point (20 atoms, 48 k-points): 1.7 min on 32 vCPUs (AMD EPYC).", "Our DFT code, r²SCAN single point with band energies (20 atoms, 63 k-points, bands at 4 k-points): 13 s on 4 vCPUs (AMD EPYC).", "Our DFT code, r²SCAN DFPT Γ-point phonons, permittivity and Born charges with their ground state (20 atoms, 48 k-points, further k-points of its own for the field's response): 70 s on 16 vCPUs (AMD EPYC).", "pydefect, finite-size charge corrections, 13 runs: 2 to 3 s each on 4 vCPUs (AMD EPYC), summing to 29 s.", "Its runs, timed or not, include those on the perfect crystal, and any on an element, but not those behind its hull of competing phases."]}}